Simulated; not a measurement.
{"formula": "MnF2", "space_group": "P4_2/mnm", "property": "the optical frequencies, with the atoms that move in each", "method": {"name": "lattice dynamics at Γ, starting from the crystal as relaxed in HSE06", "program": "our DFT code", "run_in": "HSE06", "as_run": ["Our DFT code calculated the vibrations at Γ by perturbation theory in HSE06, for the relaxed crystal, in its magnetic order."], "in_general": "The harmonic frequencies at the zone centre of the primitive cell are calculated in the ground state's own method and magnetic order, for a metal or an insulator. They leave out the longitudinal shift, anharmonicity and the rest of the zone, so they can't show that a crystal is stable. Against 15 or more crystals' measurements, r²SCAN's and HSE06's highest frequency was typically 2 or 3% off, more if soft. Our DFT code gives the force constants, or VASP the forces on displaced atoms, from which our own scripts take them. The scripts impose the crystal's symmetry and the acoustic sum rule, and find the modes."}, "values": {"lowest_optical_vibration_at_Γ_in_cm⁻¹": 68, "highest_vibration_at_Γ_without_the_longitudinal_shift_in_cm⁻¹": 471}, "structure": {"cell": {"a": 4.901, "c": 3.31}, "sites": [["Mn", "2a", 0, 0, 0], ["F", "4f", 0.3046, 0.3046, 0]], "relaxed_in": "HSE06", "starting_structure": "a measured one from the Crystallography Open Database"}, "notes_on_the_results": {"notes": ["Our DFT code calculated the vibrations at Γ by perturbation theory in HSE06, for the relaxed crystal, in its magnetic order.", "Optical vibrations at Γ in cm⁻¹, each with the element that has the largest share of its kinetic energy: 68 (100% F), 120 (78% Mn), 159 (×2, 73% F), 228 (×2, 100% F), 228 (100% F), 252 (×2, 98% Mn), 271 (59% F), 312 (78% F), 319 (100% F), 343 (×2, 84% F), 471 (100% F). In a polar crystal these are the transverse frequencies.", "Each element's frequency in cm⁻¹, if one of its atoms moved in every primitive cell, all in step, with the other atoms held, as a root mean square over sites and directions: Mn 199 and F 265. That leaves out the forces between an atom and its own copies, the nearest 3.3 Å away, so an atom that moved alone could be far faster. The root mean square of all the frequencies at Γ, with the three acoustic ones as zero, is 245 cm⁻¹."]}, "run_times": {"this_calculation": ["Our DFT code, HSE06 DFPT Γ-point phonons with their ground state (6 atoms, 175 k-points, spin-polarised): 9.6 min on 32 vCPUs (Intel Xeon)."]}}